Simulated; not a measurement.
{"formula": "Sc4Ru3Al", "space_group": "R-3m", "property": "optical response and colour of a metal", "method": {"name": "r²SCAN", "program": "dft", "known_error": "In our tests on 21 metals, its reflectance near 633 nm missed the measured one by 4 percentage points in the median, but by 19 to 28 in copper, TiN and AuAl₂, and in an earlier test by 38 in VN."}, "notes": ["The spectrum is that of independent particles, without local fields or spin–orbit coupling. The free electrons' damping isn't calculated, but taken as 0.1 eV. The transitions between bands are smeared by 0.1 eV, and their lifetimes, which would smooth peaks and dips, are left out.", "A reflectance is a flat surface's at normal incidence, and the colour is that of its mirror reflection in daylight. They and ε are means over polarisations. The film is free-standing and has that mean ε, and the sunlight is AM1.5G. The sphere is far smaller than the wavelength, and a value for a range is a mean over photon energy. The dip is the lowest clear local minimum from 390 to 750 nm, and its place is only rough.", "The lowest plasmon is taken as the first energy at which ε₁ rises through zero with an ε₂ under 2, or under 5 if that zero is sharp. The strongest peak of energy loss can lie far higher. Over 8 eV ε₁ often grazes zero, so the plasmon can be many eV wide, and another zero could have counted. Its energy hasn't been tested against measurement."], "caution": "The crystal's structure or ground state is in some doubt; see the notes after the results.", "structure": {"cell": {"a": 4.569, "c": 22.464}, "sites": [["Sc", "6c", 0, 0, 0.1197], ["Sc", "6c", 0, 0, 0.371], ["Ru", "3a", 0, 0, 0], ["Ru", "6c", 0, 0, 0.2468], ["Al", "3b", 0, 0, 0.5]], "relaxed_in": "r²SCAN", "starting_structure": "a guess, made by putting other elements into another crystal's structure, and relaxing or resizing it with learned potentials"}, "values": {"unscreened_plasma_energy_of_free_electrons_eV": 3.62, "polarisation_of_plasmon_and_onset": "none, as they are those of the mean ε", "lowest_plasmon_eV": 13.06, "interband_onset_eV": null, "reflectance_percent": {"450 nm": 41, "550 nm": 43, "633 nm": 51, "650 nm": 52}, "permittivity_at_633_nm": {"ε1": -1.2, "ε2": 15}, "dip_in_reflectance": {"wavelength_nm": 440, "reflectance_percent": 41}, "interband_ε2": {"0.5 eV": 86, "0.75 eV": 79, "1 eV": 34, "1.25 eV": 23, "1.5 eV": 20, "2 eV": 14, "3 eV": 14, "5 eV": 9.9}, "plasmonic_quality_−ε1/ε2_at_633_nm": 0.08, "colour_CIELAB": {"L*": 73, "a*": 3, "b*": 3, "C*": 4}, "sunlight_absorbed_by_an_opaque_piece_percent": 43, "daylight_through_a_10_nm_film_percent": 32, "width_of_hyperbolic_range_eV": 0.0, "absorption_of_a_small_sphere_in_water_um2_per_um3": {"400 to 700 nm": 15, "700 to 1350 nm": 6.2}, "mean_interband_ε2_from_800_to_2500_nm": 45}, "ground_state": {"method": "r²SCAN", "program": "dft", "energy_above_hull_meV_per_atom": 3, "magnetic_order": "none"}, "notes_on_the_results": {"notes": ["The mean ε₁ first rises through zero at 2.05 eV, but with an ε₂ of 14 that is too damped to count as a plasmon. The lowest zero that is sharp, or has little loss, is the plasmon at 13.06 eV.", "Up to 8 eV, the mean ε₂ of the transitions between bands has a local peak of 20 at 3.8 eV. It is already over 1 at 0.3 eV, the lowest energy that is looked at, so no onset is given. A clear window, in which it stays under 1 just above the plasmon, is looked for only where the plasmon lies under 5 eV.", "The absorption of a small sphere of it in water has no strong, clear peak between 0.5 and 5 eV, but rises to 52 μm² per μm³ by 5 eV. The sphere's plasmon needs ε₁ near −3.5 and a small ε₂.", "From 3.79 eV to 3.99 eV, ε₁ is negative for one polarisation and positive for another, and that is the widest of several such stretches. But to count as hyperbolic it has to be larger in size than ε₂ in both, and no such range is 0.05 eV wide. Within that stretch it comes nearest at 3.87 eV, where ε is −1.5 + 20i across c and 1.3 + 19i along c.", "The remaining notes are on the crystal's structure and ground state.", "Learned potentials relaxed some other structures of this formula and put them higher, and DFT didn't calculate them, so one may still be lower."]}, "run_times": {"this_property": ["r²SCAN single point with independent-particle optics (8 atoms, 500 k-points, 125 bands, k·p interpolation between the k-points): 85 s on 4 vCPUs (AMD EPYC)."]}}